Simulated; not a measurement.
{"formula": "Ba3SrN2F2", "space_group": "Cm", "property": "Seebeck coefficient against doping and temperature", "of": {"carriers": "holes"}, "method": {"name": "Boltzmann equation at a constant relaxation time, on HSE06's bands with spin–orbit coupling, as our own script fitted them to its levels and r²SCAN's", "program": "The DFT code and BoltzTraP2 26.3.1", "known_error": "In our only tests with gaps over 1 eV in r²SCAN, on three oxides and TiCoSb, whose gaps reach 2.2 eV, it fell short of all 14 measured coefficients, typically by a third."}, "notes": ["BoltzTraP2 interpolated the bands from 243 k-points that symmetry leaves distinct, and misses further points near the edges by about 1 meV.", "Each mass is that of one parabolic band with as many holes and the same conductivity or Seebeck coefficient.", "The values without an axis are for grains of all orientations side by side. In so low a symmetry the axes are the conductivity's principal ones, which are found anew at each doping and temperature.", "While one sign of carrier conducts, the coefficient depends on how the relaxation time changes with energy, and not on its length. The second set of values has scattering in proportion to the density of states, which in doped crystals missed measurements by more, nearly always falling short, and sometimes had the wrong sign.", "Doping only moves the Fermi level in the static crystal's bands, which is crude at 10²¹ per cm³. Phonon drag and polarons are left out, and whether the crystal can be so doped or so heated isn't calculated.", "The remaining notes are on the crystal's structure and ground state.", "The gap in r²SCAN is typically 20 to 30% too narrow, by our tests."], "caution": "Some of these results are doubtful; see the notes after them.", "values": {"net_doping_per_cm3": [1e+18, 1e+19, 1e+20, 1e+21], "seebeck_coefficient_microvolt_per_K": {"300 K": [803, 604, 406, 211], "600 K": [861, 662, 464, 266], "900 K": [894, 695, 497, 299]}, "seebeck_coefficient_with_scattering_by_density_of_states_microvolt_per_K": {"300 K": [750, 552, 356, 175], "600 K": [842, 644, 445, 250], "900 K": [888, 689, 491, 294]}, "seebeck_coefficient_by_axis_microvolt_per_K": {"best conducting": {"300 K": [799, 600, 403, 208], "600 K": [850, 651, 453, 254], "900 K": [877, 679, 481, 282]}, "second": {"300 K": [813, 615, 416, 219], "600 K": [878, 680, 481, 284], "900 K": [912, 714, 516, 318]}, "third": {"300 K": [777, 578, 380, 185], "600 K": [837, 639, 440, 242], "900 K": [881, 683, 484, 287]}}, "conductivity_over_relaxation_time_1e18_per_ohm_m_s": {"300 K": [0.0032, 0.032, 0.32, 3.0], "600 K": [0.0022, 0.022, 0.21, 2.1], "900 K": [0.0017, 0.017, 0.17, 1.6]}, "conductivity_over_relaxation_time_by_axis_1e18_per_ohm_m_s": {"best conducting": {"300 K": [0.0053, 0.053, 0.53, 4.9], "600 K": [0.0034, 0.034, 0.34, 3.2], "900 K": [0.0025, 0.025, 0.24, 2.4]}, "second": {"300 K": [0.0036, 0.036, 0.36, 3.4], "600 K": [0.0027, 0.027, 0.27, 2.6], "900 K": [0.0023, 0.023, 0.23, 2.3]}, "third": {"300 K": [0.00066, 0.0066, 0.065, 0.57], "600 K": [0.00036, 0.0036, 0.036, 0.33], "900 K": [0.00025, 0.0025, 0.025, 0.24]}}, "fermi_level_below_the_valence_band_top_eV": {"300 K": [-0.18, -0.12, -0.06, 0.0], "600 K": [-0.42, -0.3, -0.19, -0.06], "900 K": [-0.68, -0.5, -0.32, -0.14]}, "conductivity_mass_in_electron_masses": {"300 K": [8.8, 8.8, 8.9, 9.5], "600 K": [13, 13, 13, 14], "900 K": [17, 17, 17, 17]}, "seebeck_mass_in_electron_masses": {"300 K": [11, 11, 11, 11], "600 K": [8.6, 8.6, 8.6, 8.3], "900 K": [7.4, 7.4, 7.4, 7.2]}, "highest_power_factor_over_relaxation_time_1e10_W_per_m_K2_s": {"300 K": 13, "600 K": 15, "900 K": 14}, "doping_at_that_power_factor_per_cm3": {"300 K": 1e+21, "600 K": 1e+21, "900 K": 1e+21}, "seebeck_coefficient_at_that_power_factor_microvolt_per_K": {"300 K": 211, "600 K": 266, "900 K": 299}, "gap_of_these_bands_eV": 2.14}, "structure": {"cell": {"a": 13.252, "b": 3.918, "c": 6.832, "beta": 99.78}, "sites": [["Ba", "2a", 0, 0, 0], ["Ba", "2a", 0.2276, 0, 0.7363], ["Ba", "2a", 0.4973, 0, 0.4917], ["Sr", "2a", 0.7211, 0, 0.2358], ["N", "2a", 0.1115, 0, 0.3585], ["N", "2a", 0.6103, 0, 0.8665], ["F", "2a", 0.3428, 0, 0.1334], ["F", "2a", 0.8486, 0, 0.5698]], "relaxed_in": "r²SCAN", "starting_structure": "a calculated one, made by putting other elements into a structure from the Materials Project or the Crystallography Open Database and relaxing it with the learned potential PET-OMat"}, "ground_state": {"method": "r²SCAN", "program": "dft", "energy_above_hull_meV_per_atom": 3, "magnetic_order": "none"}, "notes_on_the_results": {"notes": ["The holes are so heavy that they may hop rather than move in bands, which the calculation assumes.", "The bands are r²SCAN's, corrected by a fit to HSE06's own levels at 58 k-points. Near the edges the fit misses a point that is left out of it by about 2 meV, on average.", "The bands have a gap of 2.14 eV, against a gap of 1.45 eV in r²SCAN with spin–orbit coupling.", "Within 0.3 eV of their top, the valence bands have maxima at the zone-boundary point k = (1, 0, 0) (one valley), at the zone-boundary point k = (0.5, 0.5, −0.5) (one valley, in one spin–orbit branch, 0.01 eV lower), at the zone-boundary point k = (0.5, 0.5, −0.5) (2 valleys, in one spin–orbit branch, 0.02 eV lower), at the zone-boundary point k = (0.5, 0.5, −0.5) (one valley, 0.06 eV lower) and further off at other points. Here k is in the reciprocal axes of the conventional cell. Valleys with a barrier of under 15 meV between them count as one. Where the coupling parts the spins, a valley that is named for a point may lie beside it.", "The highest power factor is sought among the dopings of 10¹⁷ to 10²¹ per cm³ that give the coefficient the carriers' own sign, and leave the Fermi level within 0.5 eV of the gap. At 300, 600 and 900 K it is still rising at one of those limits."]}, "run_times": {"this_property": ["r²SCAN+SOC single point with band energies, 5 runs (8 atoms, 60 k-points): from 7 s (bands at 13 k-points) to 25 s (bands at 148 k-points) on 16 vCPUs, summing to 76 s.", "Gaussian-process model of a hybrid's correction to the bands, 3 runs: 2 to 3 s each on 4 vCPUs (AMD EPYC), summing to 8 s.", "HSE06+SOC single point with band energies, 2 runs (8 atoms, 36 k-points, light settings): 88 s (bands at 20 k-points) and 2.5 min (bands at 25 k-points) on 16 vCPUs.", "BoltzTraP2, band interpolation and Boltzmann transport (8 atoms, 16 bands, 243 irreducible k-points): 7 s on 4 vCPUs (AMD EPYC).", "BoltzTraP2, band interpolation and search for valleys (8 atoms, 16 bands, 243 irreducible k-points): 5 s on 4 vCPUs (AMD EPYC).", "Together these used 86 vCPU-minutes."]}}